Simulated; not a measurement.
{"formula": "La2NiBi", "space_group": "Pnma", "property": "magnetic moments under pressure", "method": {"name": "r²SCAN+rVV10, from cells of slightly less and more volume with the shape and atoms relaxed, at 0 K", "program": "dft", "known_error": "In our tests of r²SCAN on three strongly magnetic metals, the net moment's fall with pressure was within 12% of the measured one in two of them, but three times too small in YFe₂, and in 29 crystals whose d ln m/d ln V was 1 or more, another meta-GGA found no magnetic order in half, and typically differed by a factor of two in the rest."}, "notes": ["The values leave out spin–orbit coupling."], "caution": "The crystal's structure or ground state is in some doubt; see the notes after the results.", "structure": {"cell": {"a": 8.366, "b": 4.616, "c": 11.891}, "sites": [["La", "4c", 0.0392, 0.25, 0.1973], ["La", "4c", 0.2757, 0.25, 0.9494], ["Ni", "4c", 0.4445, 0.25, 0.5168], ["Bi", "4c", 0.1674, 0.25, 0.6565]], "relaxed_in": "r²SCAN+rVV10", "starting_structure": "a calculated one from the Open Quantum Materials Database"}, "values": {"log_moment_slope_with_log_volume": 1.56, "hydrostatic_bulk_modulus_GPa": 52.6}, "ground_state": {"method": "r²SCAN+rVV10", "program": "dft", "energy_above_hull_meV_per_atom": 0, "magnetic_order": "antiferromagnetic"}, "notes_on_the_results": {"notes": ["With 2% less and more volume (steps of 0.02 in ln V), and the shape and atoms relaxed, in the same magnetic order, the pressure changes by +1.10 and −1.00 GPa, which is a bulk modulus of 52.6 GPa. Each 1% of volume changes a by 0.27%, b by 0.29% and c by 0.44%.", "The integral of the spin density's size, which is 0.16 μB per atom, changes by −3.32% when squeezed and by +2.92% when stretched, so d ln m/d ln V is 1.56.", "The remaining notes are on the crystal's structure and ground state.", "Only some starts reach its moments, and DFT often gives such a metal moments that the real one lacks, so this one's may not be real."]}, "run_times": {"this_property": ["r²SCAN+rVV10 relaxation in a fixed cell, 6 runs (16 atoms, 192 k-points, spin-polarised): from 2.2 min (2 steps) to 5.4 min (5 steps) on 16 vCPUs (AMD EPYC), summing to 23 min."]}}